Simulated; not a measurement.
{"formula": "RhGa3", "space_group": "P4_2/mnm", "property": "relaxed structure and ground state", "method": {"name": "rVV10", "program": "VASP 6.6.1", "in_general": "The crystal is relaxed with density functional theory in VASP, a plane-wave PAW code, using rVV10, a nonlocal van der Waals functional, with spin. DFT starts from a learned potential's guess (PET-MAD or PET-OMat) where that lies near the starting structure, and from the starting structure too where the guess goes far. A few collinear magnetic orders are tried wherever a moment survives, and the relaxation keeps the starting symmetry unless such an order lowers it. All this is at 0 K, for perfectly ordered crystals, without zero-point energy, spin–orbit coupling or a Hubbard U. VASP gives the energies, forces and stresses, and our own optimiser moves the atoms and the cell, with the stress corrected for the finite cutoff."}, "values": {"volume_Å3_per_atom": 18.51, "density_g_per_cm3": 7.0, "formation_energy_eV_per_atom": -0.352, "band_gap_eV": 0.0, "magnetic_order": "none"}, "structure": {"cell": {"a": 6.612, "c": 6.774}, "sites": [["Rh", "4f", 0.1619, 0.1619, 0], ["Ga", "4c", 0, 0.5, 0], ["Ga", "8j", 0.3551, 0.3551, 0.2538]], "relaxed_in": "rVV10", "starting_structure": "a calculated one from the Materials Project", "before_relaxation": {"space_group": "P4_2/mnm", "cell": {"a": 6.484, "c": 6.594}, "sites": [["Rh", "4f", 0.1601, 0.1601, 0], ["Ga", "4c", 0, 0.5, 0], ["Ga", "8j", 0.3571, 0.3571, 0.2493]]}}, "notes_on_the_results": {"notes": ["Relaxed RhGa₃: space group P4_2/mnm, 16 atoms in the primitive cell, 18.51 Å³ per atom, 7.00 g/cm³", "Neighbours: Rh has 8 Ga (2 at 2.48, 2 at 2.49 and 4 at 2.63 Å) and 1 Rh at 3.03 Å. Ga1 has 2 Rh at 2.48 Å (180° apart) and 8 Ga (4 at 3.04 and 4 at 3.06 Å). Ga2 has 3 Rh (1 at 2.49 and 2 at 2.63 Å) and 5 Ga (1 at 2.71, 2 at 3.04 and 2 at 3.06 Å).", "Formation energy: −0.352 eV per atom, from fcc Rh (space group Fm-3m) and α-Ga (space group Cmce).", "Magnetism: no moments survive from a start with parallel spins.", "Band gap (rVV10): none, as the valence and conduction bands overlap, by at least 0.52 eV. The density of states at the Fermi level, averaged over about 0.1 eV, is 0.21 per eV per atom."]}, "run_times": {"this_calculation": ["VASP, rVV10 single point, 2 runs (16 atoms): 52 s (3×3×3 k-mesh, spin-polarised, light settings) and 2.8 min (150 k-points) on 32 vCPUs.", "The learned potential PET-OMat, finite-difference Hessian to precondition DFT's relaxation (16 atoms): 19 s on 4 vCPUs (Intel Xeon).", "VASP, rVV10 relaxation (16 atoms, 5×5×5 k-mesh, 5 steps): 8.4 min on 32 vCPUs (Intel Xeon).", "VASP, rVV10 single point with band energies (16 atoms, 150 k-points, bands at 223 k-points): 5.5 min on 32 vCPUs (AMD EPYC).", "Together these used 9.4 vCPU-hours."]}}